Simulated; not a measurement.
{"step": "C2H2* → CHC* + H*", "face": "Ti₅Si₃(0001)", "about": "Part of a network of reactions for the thermal atomic layer deposition of Ti5Si3 on itself. The slab was cut from the crystal at rev-vdW-DF2's lattice (a = 7.444, c = 5.105 Å), and is 7.7 Å thick, with its lowest 53% of atoms held and Si and Ti outermost. In rev-vdW-DF2 it had the lowest surface energy of 13 endings of 3 low-index faces that aren't polar, each in its smallest cell, at chemical potentials midway between those of the film's equilibria with its two neighbouring solids. It's a magnet in rev-vdW-DF2, with up to 0.3 μB on an atom, and the learned potentials that proposed its structures take no spin. In rev-vdW-DF2's tests of this slab with Cl, CO and an adatom, a finer k-mesh than the energies' moved an energy of adsorption by up to 0.005 eV (0.2%), and more held layers by 0.08 eV (3.8%), where the percentages are of those energies' mean size. The moments lie in the slab's held underside, and the calculated crystal has none. They vary by a few μB a cell with the method and the k-mesh, at little cost in energy. r²SCAN+rVV10 would make the clean slab a stronger magnet, and 10 meV an atom lower than without spin, but that state isn't used.", "method": "Plane-wave PAW DFT in our DFT code. rev-vdW-DF2 made the structures and vibrations, from starts that learned potentials proposed, and r²SCAN+rVV10, optB88-vdW and RPBE are single points on those structures. optB88-vdW is close kin to rev-vdW-DF2, so their agreement shows little, and RPBE has no dispersion, so it binds large fragments too weakly. A star marks what is adsorbed. Each fragment is alone in its cell on a clean face, where a film that grows is crowded and rough. Energies are electronic, with no zero-point energy unless they say so. The slab is Ti54Si36, with its lowest 48 atoms held, in a cell of 1.44 nm² by 22.5 Å, with a dipole correction. Its k-mesh is 2×2 shifted for structures and 3×3 shifted for energies, which are extrapolated from a Gaussian smearing of 0.2 eV. Each energy had a search for lower electronic states. rev-vdW-DF2's also tested for a magnet, and the other methods have spin only where it found one. Wavenumbers are with the slab held still, so by the reduced mass the stretch of a bond to one of its atoms is too low, by up to about half where that atom is much the lighter. Reactants and products are each at their lowest found, and apart, from runs that aren't among those timed here. Free molecules and solids were relaxed in rev-vdW-DF2 too, in cells and meshes of their own, and each method has one cutoff for them and the slab. Atoms count as bonded within 1.22 times the sum of their covalent radii plus 0.1 Å, and hollows of different stacking aren't told apart.", "search": "The learned potential PET-MAD began 18 scans and 40 guesses with the bonds half made, and refined the lowest, which it also tried at 24 other places. Another learned potential climbed from 32 copies of the lowest tops. DFT tried 1 of the lowest paths, and a lower one may exist. Moves between sites and conformers are taken to be faster than the step. One calculator jumped between all these structures, which is the likely cause of any warning on its trajectory's energy.", "known_errors": ["Against 15 barriers of small molecules on Ru, Rh, Ir and NiAl, derived from measurements (three are those of functionals that match molecular beams, one of them RPBE), the mean absolute error was 0.41 eV (46% of the mean size) in rev-vdW-DF2, 0.50 (55%) in r²SCAN+rVV10, 0.35 (39%) in optB88-vdW and 0.16 (18%) in RPBE. On average rev-vdW-DF2 put the 7 from the gas 0.56 eV (77%) too low, the 5 splittings on the surface 0.29 eV (31%) too low and the 3 recombinations 0.28 eV (22%) too high. In rev-vdW-DF2, 29 differences between them of over 0.2 eV (0.87 on average) were 58% off, and 86% had the right sign. So rev-vdW-DF2 missed our pass mark (0.2 eV and 25%, with differences under 50% off and 85% right in sign). RPBE met it. Trends between faces are barely tested. No measured case had a halogen, a precursor or a large ligand, or was on Mo or a silicide.", "A random 162 steps were searched again on PET-MAD alone, about three times as hard and from another seed. In rev-vdW-DF2 its top was over 0.1 eV lower (about 14% of a typical barrier) in 24, and that much higher in 11. Only 10 of the lower ones were converged saddles that lead to the products, and those were at most 0.5 eV lower.", "As a test of the program alone, VASP made r²SCAN+rVV10 single points on the same structures for 1099 steps of smaller fragments without spin. Its barriers differed from our DFT code's by a mean 0.004 eV (0.6% of their mean size), and by at most 0.03."], "outcome": "The top is a saddle that was converged on DFT's forces, with a negative curvature along its mode. DFT relaxations from its two sides gave the structures before and after it. Those could stop at 0.05 eV/Å, so either may be a shelf and no true minimum.", "top_above_the_reactants_eV": {"rev-vdW-DF2": 1.06, "r²SCAN+rVV10": 1.11, "optB88-vdW": 1.12, "RPBE": 1.12, "range": "0.06 eV, 5% of their mean size (0.06 eV without RPBE)"}, "top_above_the_free_molecule_eV": {"rev-vdW-DF2": -3.31, "r²SCAN+rVV10": -3.51, "optB88-vdW": -3.11, "RPBE": -2.37, "range": "1.14 eV, 37% of their mean size (0.40 eV without RPBE)", "signs": "agree"}, "reaction_energy_eV": {"rev-vdW-DF2": -0.62, "r²SCAN+rVV10": -0.68, "optB88-vdW": -0.62, "RPBE": -0.54, "range": "0.14 eV, 23% of their mean size (0.06 eV without RPBE)", "signs": "agree"}, "rates": {"about": "By transition-state theory, at kT/h over the highest in free energy of the top and the two sides, with no tunnelling, diffusion or count of equivalent paths. Where two fragments meet, a constant is per site, and is to be multiplied by both coverages. The adsorbate's atoms vibrate harmonically on a rigid slab, with imaginary modes and those under 50 cm⁻¹ raised to that, which understates the entropy of what is loosely bound.", "°C": [200, 300, 400], "forward": {"rev-vdW-DF2_zero_point_change_to_the_top_eV": -0.14, "rev-vdW-DF2_prefactor_over_the_top_at_300_°C_per_s": "9.1e+12", "log10_rate_constant_per_s": {"rev-vdW-DF2": [3.1, 4.8, 6.1], "r²SCAN+rVV10": [2.6, 4.4, 5.7], "optB88-vdW": [2.5, 4.4, 5.7], "RPBE": [2.4, 4.3, 5.7], "range": [0.7, 0.5, 0.4], "range_without_RPBE": [0.6, 0.4, 0.4]}}, "backward": {"rev-vdW-DF2_zero_point_change_to_the_top_eV": -0.06, "rev-vdW-DF2_prefactor_over_the_top_at_300_°C_per_s": "1.2e+13", "log10_rate_constant_per_s": {"rev-vdW-DF2": [-4.3, -1.2, 1.0], "r²SCAN+rVV10": [-5.5, -2.2, 0.1], "optB88-vdW": [-4.9, -1.7, 0.6], "RPBE": [-4.1, -1.0, 1.1], "range": [1.4, 1.2, 1.0], "range_without_RPBE": [1.2, 1.0, 0.9]}}, "from_the_gas": {"about": "Of an ideal gas that is trapped at every collision, and then either leaves or takes this step, on 15 sites a nm².", "collisions_per_site_and_s_at_10_Pa": [16000.0, 14000.0, 13000.0], "log10_chance_per_collision": {"rev-vdW-DF2": [0.0, 0.0, 0.0], "r²SCAN+rVV10": [0.0, 0.0, 0.0], "optB88-vdW": [0.0, 0.0, 0.0], "RPBE": [0.0, 0.0, 0.0], "range": [0.0, 0.0, 0.0], "range_without_RPBE": [0.0, 0.0, 0.0]}}}, "in_rev-vdW-DF2": {"apart": {"C2H2*": "C to 1 Si and 2 Ti; C to 3 Ti", "CHC*": "C to 3 Ti; C to 1 Si and 2 Ti", "H*": "H to 3 Ti"}, "along_the_path": {"before": {"eV_against_the_top_on_the_structures_mesh": -1.07, "parting_C3–H4_Å": 1.12, "bonded": "C to 1 Si and 2 Ti; C to 3 Ti"}, "top": {"eV_against_the_top_on_the_structures_mesh": 0.0, "parting_C3–H4_Å": 1.56, "bonded": "C to 1 Si and 2 Ti; C to 3 Ti; H to 1 Si and 2 Ti"}, "after": {"eV_against_the_top_on_the_structures_mesh": -0.12, "parting_C3–H4_Å": 2.08, "bonded": "C to 1 Si and 2 Ti; C to 3 Ti; H to 1 Si and 2 Ti"}}, "at_the_top": {"bonds_to_the_slab_Å": {"C1–Si(s)": [1.99], "C1–Ti(s)": [2.27, 2.27], "C3–Ti(s)": [1.99, 2.14, 2.22], "H4–Si(s)": [1.88], "H4–Ti(s)": [1.89, 2.04]}, "own_bonds_Å": {"C1–H2": 1.1, "C1–C3": 1.4}, "bader_charge_e": "not given, as its basins were doubtful", "work_function_eV": {"clean": 4.54, "with_it": 4.5}, "d_band_centre_of_the_bonded_atoms_when_clean_eV": 0.95, "moment_of_the_cell_μB": {"clean": 2.07, "with_it": 1.65}, "largest_move_of_a_slab_atom_Å": 0.26, "wavenumbers_cm-1": "850i 320 366 423 494 552 730 826 1050 1243 1282 2978", "structure_Å": "C1 0.00 0.00 1.33; H2 0.00 0.37 2.37; C3 0.05 -1.36 0.99; H4 -1.30 -2.14 0.95; Ti(s) -1.60 -0.48 -0.20; Ti(s) 1.61 -0.48 -0.19; Si(s) 0.00 1.49 0.02; Ti(s) 0.00 -3.01 -0.11; Si(s) -2.60 -2.88 -0.17"}}, "notes": ["No barrier was sought between the gas and its adsorbed state."], "doubts": ["Some of these results are doubtful; see the notes after them."], "notes_on_the_results": {"doubts": ["C2H2* has no spin in r²SCAN+rVV10, which would make the slab a stronger magnet. Its energy includes rev-vdW-DF2's change with spin less the clean slab's, of -0.01 eV.", "C2H2* had the program's warning on its electronic state: unconfirmed state.", "CHC* has no spin in r²SCAN+rVV10, which would make the slab a stronger magnet. Its energy includes rev-vdW-DF2's change with spin less the clean slab's, of -0.01 eV.", "CHC* had the program's warning on its electronic state: unconfirmed state.", "H* has no spin in r²SCAN+rVV10, which would make the slab a stronger magnet. Its energy includes rev-vdW-DF2's change with spin less the clean slab's, of -0.03 eV.", "H* had the program's warning on its electronic state: changed order, unconfirmed state.", "The top has no spin in r²SCAN+rVV10, which would make the slab a stronger magnet. Its energy includes rev-vdW-DF2's change with spin less the clean slab's, of -0.01 eV.", "The top had the program's warning on its electronic state: unconfirmed state."]}, "run_times": ["a search for a fragment's poses with the learned potential PET-MAD (94 atoms): 203 s on 16 vCPUs (AMD EPYC).", "a search for a step's saddles with the learned potential PET-MAD (94 atoms): 979 s on 16 vCPUs (AMD EPYC).", "rev-vdW-DF2 search for a saddle and its ends in our DFT code, with the learned potential PET-MAD choosing the steps (94 atoms): 2,321 s on 16 vCPUs (Intel Xeon).", "rev-vdW-DF2 relaxation of a slab in our DFT code (90 atoms): 360 s on 16 vCPUs (AMD EPYC).", "rev-vdW-DF2 single point on a slab in our DFT code, with a search for lower electronic states, 5 runs (90 to 94 atoms): 102 to 2,087 s each on 16 vCPUs (AMD EPYC, Intel Xeon).", "r²SCAN+rVV10 single point on a slab in our DFT code, with a search for lower electronic states, 2 runs (90 to 94 atoms): 187 to 409 s each on 16 vCPUs (AMD EPYC, Intel Xeon).", "optB88-vdW single point on a slab in our DFT code, with a search for lower electronic states, 2 runs (90 to 94 atoms): 1,603 to 2,202 s each on 16 vCPUs (Intel Xeon).", "RPBE single point on a slab in our DFT code, with a search for lower electronic states, 2 runs (90 to 94 atoms): 799 to 2,171 s each on 16 vCPUs (AMD EPYC, Intel Xeon).", "searches for saddles and their ends with a learned potential, and not DFT (94 atoms): 12 s on one shared H100.", "rev-vdW-DF2 force constants of an adsorbate by finite differences in our DFT code (94 atoms): 872 s on 16 vCPUs (AMD EPYC)."]}